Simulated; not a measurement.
{"material": "amorphous Zr₇₈Nb₂₂", "nominal_atomic_percent": {"Nb": 22.0, "Zr": 78.0}, "how_its_cells_were_made": "The learned potential PET-MAD-S 1.6 cooled 6 melts of about 100 atoms (starting temperature 1900 to 2100 K) at 15 to 140 K/ps, with its pressure corrected to DFT's, to 45% of their starting temperature, and then to 300 K in a few ps. VASP, in r²SCAN at one k-point, without spin, then relaxed each glass's atoms and volume at 0 K. So fast a quench leaves more disorder than a real glass has, and the composition may really crystallise or unmix.", "cell": "Number 5 of 5. One cell's values scatter about the glass's.", "atoms_in_the_cell": {"Nb": 22, "Zr": 78}, "structure": {"method": "A learned potential's quench, relaxed in r²SCAN by VASP.", "cubic_cell_side_angstrom": 13.057, "positions_angstrom": {"Nb": [[7.57, 4.86, 9.04], [2.75, 11.85, 11.56], [5.16, 2.25, 4.21], [3.16, 4.71, 3.3], [5.58, 12.3, 10.48], [6.48, 10.93, 8.13], [6.04, 1.16, 8.93], [3.0, 5.95, 7.77], [11.63, 11.38, 4.71], [6.01, 5.89, 7.22], [3.64, 12.59, 5.34], [11.7, 4.09, 9.75], [8.09, 0.35, 11.26], [4.05, 1.6, 6.98], [8.36, 12.58, 8.36], [9.18, 7.98, 10.92], [9.97, 12.56, 0.06], [9.06, 2.08, 0.85], [11.82, 1.37, 1.17], [4.16, 4.17, 5.99], [1.57, 5.43, 0.58], [9.62, 6.08, 3.39]], "Zr": [[6.99, 0.34, 1.1], [1.03, 9.34, 11.5], [9.55, 12.79, 2.97], [0.53, 3.23, 2.31], [9.23, 4.36, 6.36], [12.72, 6.1, 2.94], [2.42, 7.63, 2.53], [1.46, 5.75, 10.65], [0.15, 9.13, 3.81], [4.96, 9.0, 2.04], [6.82, 2.85, 6.77], [10.59, 12.07, 10.22], [5.4, 11.09, 0.07], [11.5, 4.54, 0.53], [4.39, 6.8, 9.97], [4.6, 6.94, 4.73], [0.05, 5.96, 7.95], [2.78, 1.2, 9.91], [7.13, 7.86, 9.12], [1.05, 0.54, 6.8], [1.2, 10.6, 6.45], [6.67, 8.25, 12.6], [6.09, 3.21, 1.34], [1.67, 7.52, 5.74], [3.67, 11.83, 8.14], [8.88, 11.09, 5.62], [1.64, 3.35, 8.18], [6.65, 11.22, 3.28], [4.44, 9.73, 10.42], [0.81, 11.62, 9.27], [4.45, 8.71, 7.46], [6.48, 12.97, 5.87], [7.85, 2.09, 3.68], [1.64, 0.44, 0.99], [7.95, 10.58, 10.97], [12.42, 1.41, 9.26], [11.69, 8.98, 6.48], [11.08, 9.8, 12.29], [9.81, 7.35, 0.7], [4.98, 6.02, 1.58], [6.48, 9.37, 5.65], [1.89, 8.53, 8.8], [12.24, 0.96, 4.13], [10.61, 2.1, 11.64], [11.74, 6.69, 11.32], [8.46, 10.32, 1.03], [2.17, 10.48, 1.12], [9.34, 2.31, 8.88], [12.02, 9.07, 9.39], [10.69, 3.42, 3.51], [12.94, 12.56, 12.0], [3.28, 2.68, 1.46], [8.54, 7.3, 6.02], [9.64, 1.18, 5.99], [4.23, 12.89, 2.46], [3.51, 9.89, 4.57], [1.16, 4.58, 5.32], [10.23, 9.06, 3.42], [6.39, 5.58, 11.79], [12.08, 11.33, 1.78], [3.75, 4.36, 12.12], [9.27, 9.65, 8.2], [11.95, 3.09, 6.73], [9.29, 4.99, 11.33], [7.07, 2.8, 11.35], [10.21, 6.45, 8.49], [3.43, 7.8, 12.68], [6.78, 4.97, 4.24], [0.81, 2.84, 12.07], [11.38, 12.17, 7.4], [4.67, 3.79, 9.15], [7.49, 7.92, 3.01], [12.97, 7.99, 0.85], [4.51, 1.17, 12.3], [1.4, 12.04, 3.7], [2.39, 1.93, 4.42], [11.45, 6.27, 5.4], [8.31, 4.87, 1.3]]}}, "density": {"method": "The volume that VASP's r²SCAN gave after the learned potential's quench.", "known_error": "Against 31 measured amorphous metals it was 3% high on average, and its root-mean-square error in a change was 9%.", "g_per_cm3": 6.83}, "resistivity": {"method": "Calculated by the Kubo–Greenwood formula, in r²SCAN without spin, by our plane-wave PAW DFT code, at 500 eV on a shifted 3×3×3 mesh. The formula's delta function is broadened to a half-width of 0.1 eV at 1/e of its height. The conductivity is averaged over the axes. The structure is VASP's relaxed one, with no thermal motion, so the temperature enters only by the Fermi function. Spin–orbit coupling, localisation beyond the cell, and a real sample's impurities, voids and surfaces are left out.", "known_error": "It narrowly missed our bar on 93 measured amorphous metals with under 40% of Mn, Fe and Co. It was about 10% low on average, and the root-mean-square error of the logarithm was 26% (32% among films), against 53% for one constant. By a split made afterwards, the 71 that are based on transition metals give 21% against 28%, with 83% of clearly different pairs in the right order, where our bar is 85%. All ten that measure over 300 µΩ cm came out at 0.4 to 0.7 of that. Only one of the 93 held nitrogen, and none was a boride or phosphide of an early transition metal.", "cautions": ["Some of these results are doubtful; see the notes after them."], "at_300_k_microohm_cm": 142.0, "at_other_broadenings_microohm_cm": {"0.05 eV": 145.0, "0.2 eV": 134.0, "0.4 eV": 127.0}, "notes_on_the_results": {"cautions": ["In this cell, the program found no broadening at which the conductivity is level at 300 K.", "Among the checked alloys that were calculated at 100 to 200 µΩ cm, one constant did as well as this method (22%), so a small difference from another such alloy may not be real."]}}, "density_of_states": {"method": "Our sums over the same levels, in r²SCAN without spin, by our plane-wave PAW DFT code, each broadened by exp(−x²/s²) with s = 0.15 eV, and counting both spins.", "known_error": "It wasn't checked against measurements. A measured Sommerfeld coefficient is larger than the bare one, by the electrons' coupling to vibrations and spins.", "at_the_fermi_level_per_ev_and_atom": 1.1}, "run_times": ["r²SCAN ground state and Kubo–Greenwood sums in our DFT code (100 atoms): 433 s on 16 vCPUs (AMD EPYC)."]}